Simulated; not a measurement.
{"material": "amorphous SiO₂/largely crystalline HfO₂ with an oxide layer of 75% Sr and 25% Nd", "family": "dipole layers between amorphous silica and largely crystalline hafnia", "design": {"dopant": "Nd", "codopant": "Sr", "share": 75}, "added_cations_1e14_per_cm2": {"Nd": 1.81, "Sr": 5.44}, "method": "Learned potentials made this structure. NEP89 quenched the two films, and PET-MAD relaxed them, and then, with every mass set to 25 u, melted the middle of the stack at 5000 K, held it at 3200 K for 4.5 ps, cooled it to 1400 K in 9 ps and then to 100 K, and relaxed it. r²SCAN in our DFT code at 500 eV (PAW, Γ point, dipole correction) then relaxed it for up to 12 steps, towards 0.12 eV/Å. Atoms tagged 0 stayed where the potentials put them, and those tagged 2 moved as one body. The undoped stacks' and crystalline oxides' values were calculated beforehand in our DFT code, with the same PAW files. A threshold shift is the vacuum step of a blank, which is the same stack with a layer of HfO₂, less this stack's. The learned potential is poor for open 4f shells, so it melted La in place of Nd, and only the DFT relaxation tells the two apart. There Nd is trivalent, with its 4f electrons held in the core, so their levels are left out of the gap.", "check_against_measurements": "This method missed its check: for six elements, differences between mean shifts were 0.32 V off, where 0.25 was allowed and predicting no change gives 0.44. That supports a large change's direction, and not its size. The other quantities are unchecked. No measured shift was compared for Nd. Measured with Sr alone, in other stacks: the most negative of five caps of unknown dose (Kirsch et al., Applied Physics Letters, 2008), whose shifts were 0.25 to 0.6 V in size (Sivasubramani et al., VLSI Symposium 2007).", "limits": "There is no silicon channel, gate metal or fixed charge, and the layer was put at the interface by hand. The potentials have no explicit long-range electrostatics. PET-MAD's energies favour large dipoles more than r²SCAN's do, so it probably exaggerates differences between layers. The slab's free faces can set its gap. The melt's height is fixed by an assumed volume for each oxide, which the added thickness mostly repeats.", "note": "This is one small glass. Its step scatters from glass to glass by 0.6 to 1.2 V, depending on the layer, so only the mean of many is a prediction. A state's shares are as our DFT code divides it among the atoms, and another division would give other shares.", "caution": "Some of these results are doubtful; see the notes after them.", "zero_of_the_shifts": "The blank only adds HfO₂ to HfO₂, which should shift nothing, yet its vacuum step lies 0.26 ± 0.05 V from that of the stack with no layer, for an unknown cause. So the zero of these shifts is unsure by about that much, and those from the blank were mostly more negative than the measured ones.", "threshold_shift_of_all_cells_V": {"mean": -0.955, "standard_error": 0.083, "cells": 128, "mean_from_the_stack_with_no_layer": -0.69}, "r2SCAN": {"vacuum_step_hafnia_less_silica_eV": 0.2, "slab_gap_eV": 3.82, "highest_filled_state_shares": {"Si": 0.0, "O": 0.92, "Hf": 0.04, "Sr": 0.04, "Nd": 0.0}, "lowest_empty_state_shares": {"Si": 0.2, "O": 0.68, "Hf": 0.04, "Sr": 0.07, "Nd": 0.01}, "threshold_shift_V": -1.68, "largest_force_left_eV_per_angstrom": 1.339, "dopants": {"Nd": {"effective_coordination_number": 5.77, "oxygen_bond_angstrom": 2.402, "share_of_its_oxygens_on_Si": 0.91, "share_of_its_oxygens_on_Hf": 0.27}, "Sr": {"effective_coordination_number": 4.39, "oxygen_bond_angstrom": 2.454, "share_of_its_oxygens_on_Si": 0.68, "share_of_its_oxygens_on_Hf": 0.37}}, "Si_O_Si_bridges": 40, "oxygens_on_one_Si": 16, "O_O_bonds": 0}, "structure_from_the_learned_potentials": {"cell_angstrom": [10.5, 10.5, 29.0], "elements": "Si O Si O O O O O O Si O O Si O O O Si O O O Si O O O Si O O O O O Si O Si Si Si Si Si Si O O O O O Si Si O O O Si O O Si O Si Si O O Si O Si O O O O Si O O O O O Si O O Hf O O O O O O O O Hf Hf O Hf O O Hf O O O O O O O O O Hf Hf Hf Hf Hf Hf Hf O Hf O O O O O Hf Hf Hf Hf O O O Hf O O O Hf O O O Hf O O O O O Hf Hf O O O O Hf O Hf O O O O O Sr Sr O O O Sr O Nd O Nd Sr O Sr Sr", "tags": "00101001100001000111111100000101000011100011011011010110011001000110111021122122111211212121211222121211122111121121221122221122221212211212122111111111111111111", "positions_angstrom": [[4.132, 8.754, 5.863], [2.688, 8.373, 5.161], [2.527, 1.609, 15.215], [7.721, 10.191, 6.224], [9.489, 3.483, 13.157], [3.812, 10.216, 6.471], [1.936, 1.716, 5.982], [4.066, 2.634, 10.143], [7.48, 10.476, 11.277], [5.612, 3.394, 6.575], [0.353, 2.418, 8.071], [10.269, 0.332, 6.577], [8.254, 7.881, 8.398], [9.48, 2.844, 10.28], [8.756, 3.938, 7.834], [3.432, 5.638, 8.281], [9.342, 2.672, 8.665], [0.76, 1.936, 11.935], [5.207, 4.066, 12.944], [6.614, 2.329, 10.464], [5.629, 5.2, 11.922], [5.548, 4.785, 10.347], [0.947, 5.403, 16.416], [3.306, 7.707, 10.074], [0.407, 1.832, 6.533], [3.043, 1.366, 8.251], [9.001, 9.326, 8.381], [4.945, 4.82, 6.152], [0.233, 7.231, 5.483], [1.882, 6.792, 12.088], [9.237, 6.753, 5.921], [4.645, 6.495, 12.037], [8.638, 3.799, 6.207], [2.546, 6.866, 8.906], [3.883, 5.871, 6.726], [1.753, 7.31, 6.008], [3.396, 7.48, 11.735], [8.186, 9.713, 12.584], [5.168, 0.304, 9.799], [9.83, 2.774, 5.706], [2.514, 5.866, 5.831], [5.71, 3.415, 8.179], [9.769, 6.518, 11.508], [10.269, 3.181, 11.796], [7.04, 8.724, 6.005], [7.817, 8.093, 12.405], [2.404, 0.465, 14.056], [8.46, 1.379, 8.187], [5.527, 3.306, 9.765], [0.826, 4.422, 11.465], [4.424, 7.41, 6.751], [8.185, 6.88, 11.408], [5.634, 8.903, 5.201], [0.434, 6.979, 16.307], [0.775, 5.998, 11.173], [9.16, 6.843, 7.544], [8.917, 5.226, 5.493], [3.714, 1.048, 9.689], [7.931, 7.326, 9.864], [3.354, 1.25, 6.682], [6.888, 8.104, 7.527], [1.209, 6.255, 9.639], [7.098, 3.296, 5.91], [4.581, 2.198, 6.171], [8.854, 0.055, 7.337], [2.618, 0.513, 10.686], [9.792, 9.794, 12.466], [1.863, 7.658, 7.628], [7.215, 5.726, 12.027], [5.205, 1.006, 12.376], [6.126, 0.866, 11.069], [8.114, 7.74, 5.258], [9.113, 1.539, 23.784], [6.781, 1.553, 18.4], [5.221, 5.04, 19.827], [6.304, 1.537, 23.835], [9.114, 5.041, 23.782], [8.065, 8.562, 20.202], [1.374, 3.288, 22.023], [3.869, 8.538, 23.786], [5.252, 8.532, 19.905], [7.823, 3.802, 18.936], [1.553, 8.668, 18.406], [10.408, 10.286, 23.411], [2.671, 3.312, 18.209], [4.179, 3.269, 19.646], [3.864, 1.544, 23.78], [7.807, 6.606, 18.625], [7.741, 1.538, 22.312], [5.3, 1.599, 19.979], [3.905, 6.787, 21.826], [2.768, 8.59, 20.136], [9.119, 8.54, 23.785], [5.309, 6.852, 17.995], [0.123, 1.493, 19.932], [3.861, 5.041, 23.786], [6.303, 5.037, 23.836], [3.898, 3.295, 21.826], [6.48, 5.102, 18.046], [5.158, 6.788, 23.411], [6.67, 8.518, 18.342], [2.492, 5.039, 22.31], [9.478, 3.185, 19.712], [9.42, 7.001, 19.695], [4.1, 6.81, 19.658], [6.624, 3.288, 22.022], [10.41, 6.788, 23.407], [10.344, 5.12, 19.807], [7.484, 10.116, 13.952], [8.041, 10.199, 18.308], [5.568, 10.377, 18.135], [9.15, 3.287, 21.828], [1.484, 4.934, 18.499], [1.504, 1.475, 18.417], [7.74, 5.038, 22.311], [4.206, 10.328, 19.687], [9.153, 10.287, 21.827], [1.054, 5.039, 23.833], [8.088, 1.517, 20.117], [9.419, 10.279, 19.726], [1.053, 1.537, 23.839], [6.31, 8.54, 23.837], [6.627, 10.287, 22.019], [5.153, 3.288, 23.409], [2.788, 10.315, 18.179], [6.986, 8.543, 16.39], [6.629, 6.79, 22.025], [5.161, 10.286, 23.41], [1.377, 10.289, 22.023], [3.903, 10.285, 21.828], [0.145, 8.582, 19.961], [9.153, 6.79, 21.825], [6.918, 5.037, 16.132], [2.496, 8.539, 22.312], [2.49, 1.539, 22.312], [2.769, 1.537, 20.128], [7.65, 1.82, 16.604], [1.38, 6.79, 22.017], [9.917, 7.196, 15.089], [10.404, 3.287, 23.412], [0.219, 10.28, 18.068], [7.745, 8.538, 22.313], [1.06, 8.537, 23.834], [2.681, 4.968, 20.194], [0.132, 3.238, 17.996], [2.482, 6.733, 18.37], [2.054, 3.042, 14.479], [8.739, 10.225, 16.071], [1.238, 8.842, 13.803], [10.384, 7.214, 17.853], [5.467, 3.205, 17.934], [4.099, 1.622, 15.532], [4.927, 10.034, 14.346], [3.479, 8.699, 12.728], [0.009, 3.458, 15.442], [1.538, 8.185, 16.249], [3.058, 2.302, 12.434], [7.542, 6.904, 14.84], [1.315, 1.516, 16.303], [0.258, 0.218, 10.479], [6.021, 3.047, 15.217]]}, "structure_after_r2SCAN": {"cell_angstrom": [10.5, 10.5, 29.0], "elements": "Si O Si O O O O O O Si O O Si O O O Si O O O Si O O O Si O O O O O Si O Si Si Si Si Si Si O O O O O Si Si O O O Si O O Si O Si Si O O Si O Si O O O O Si O O O O O Si O O Hf O O O O O O O O Hf Hf O Hf O O Hf O O O O O O O O O Hf Hf Hf Hf Hf Hf Hf O Hf O O O O O Hf Hf Hf Hf O O O Hf O O O Hf O O O Hf O O O O O Hf Hf O O O O Hf O Hf O O O O O Sr Sr O O O Sr O Nd O Nd Sr O Sr Sr", "tags": "00101001100001000111111100000101000011100011011011010110011001000110111021122122111211212121211222121211122111121121221122221122221212211212122111111111111111111", "positions_angstrom": [[4.132, 8.754, 5.863], [2.688, 8.373, 5.161], [2.462, 1.986, 15.101], [7.721, 10.191, 6.224], [9.554, 3.554, 13.061], [3.812, 10.216, 6.471], [1.936, 1.716, 5.982], [4.064, 2.729, 10.097], [7.498, 10.565, 11.154], [5.612, 3.394, 6.575], [0.353, 2.418, 8.071], [10.269, 0.332, 6.577], [8.254, 7.881, 8.398], [9.492, 2.919, 10.248], [8.756, 3.938, 7.834], [3.432, 5.638, 8.281], [9.342, 2.672, 8.665], [0.795, 1.933, 11.804], [4.976, 4.153, 12.745], [6.64, 2.5, 10.492], [5.554, 5.328, 11.834], [5.5, 4.943, 10.242], [1.063, 5.876, 16.065], [3.275, 7.774, 10.035], [0.407, 1.832, 6.533], [3.043, 1.366, 8.251], [9.001, 9.326, 8.381], [4.945, 4.82, 6.152], [0.233, 7.231, 5.483], [1.856, 6.872, 12.051], [9.237, 6.753, 5.921], [4.64, 6.659, 11.996], [8.638, 3.799, 6.207], [2.546, 6.866, 8.906], [3.883, 5.871, 6.726], [1.753, 7.31, 6.008], [3.354, 7.6, 11.713], [8.332, 9.752, 12.331], [5.272, 0.456, 9.711], [9.83, 2.774, 5.706], [2.514, 5.866, 5.831], [5.71, 3.415, 8.179], [9.744, 6.428, 11.481], [10.346, 3.208, 11.72], [7.04, 8.724, 6.005], [7.837, 8.155, 12.292], [2.441, 0.79, 13.983], [8.46, 1.379, 8.187], [5.526, 3.421, 9.766], [0.945, 4.436, 11.432], [4.424, 7.41, 6.751], [8.179, 6.859, 11.396], [5.634, 8.903, 5.201], [0.274, 7.321, 16.013], [0.781, 6.018, 11.157], [9.16, 6.843, 7.544], [8.917, 5.226, 5.493], [3.789, 1.121, 9.671], [7.934, 7.281, 9.836], [3.354, 1.25, 6.682], [6.888, 8.104, 7.527], [1.201, 6.266, 9.614], [7.098, 3.296, 5.91], [4.581, 2.198, 6.171], [8.854, 0.055, 7.337], [2.742, 0.538, 10.685], [9.901, 9.732, 11.954], [1.863, 7.658, 7.628], [7.154, 5.757, 12.021], [5.238, 1.125, 12.318], [6.182, 0.993, 11.03], [8.114, 7.74, 5.258], [8.732, 2.095, 23.456], [6.326, 1.988, 18.078], [4.881, 5.647, 19.579], [5.922, 2.093, 23.506], [8.732, 5.598, 23.453], [7.663, 9.045, 19.87], [0.992, 3.844, 21.694], [3.488, 9.094, 23.457], [4.868, 9.105, 19.603], [7.661, 5.318, 19.41], [1.164, 9.186, 18.114], [10.027, 10.842, 23.082], [2.366, 3.849, 17.924], [3.854, 3.858, 19.373], [3.483, 2.1, 23.452], [7.588, 7.432, 17.882], [7.36, 2.095, 21.983], [4.887, 2.101, 19.672], [3.524, 7.343, 21.497], [2.357, 9.156, 19.838], [8.738, 9.096, 23.456], [5.015, 7.399, 17.733], [-0.292, 2.095, 19.643], [3.48, 5.598, 23.457], [5.922, 5.593, 23.507], [3.517, 3.851, 21.497], [6.245, 5.794, 17.92], [4.777, 7.344, 23.083], [6.262, 9.106, 18.009], [2.111, 5.596, 21.981], [9.153, 3.86, 19.458], [8.957, 7.396, 19.34], [3.752, 7.373, 19.397], [6.243, 3.845, 21.693], [10.029, 7.344, 23.078], [10.188, 5.647, 19.61], [7.877, 10.204, 13.781], [7.63, 10.75, 18.031], [5.097, 10.876, 17.816], [8.769, 3.843, 21.499], [1.192, 5.545, 18.224], [1.128, 2.062, 18.167], [7.359, 5.595, 21.982], [3.769, 10.864, 19.39], [8.772, 10.843, 21.499], [0.673, 5.595, 23.504], [7.686, 2.243, 19.684], [9.039, 10.806, 19.414], [0.672, 2.094, 23.51], [5.929, 9.096, 23.508], [6.246, 10.844, 21.691], [4.772, 3.845, 23.08], [2.349, 10.85, 17.898], [6.408, 9.284, 16.02], [6.248, 7.346, 21.696], [4.78, 10.843, 23.081], [0.996, 10.845, 21.694], [3.522, 10.841, 21.5], [-0.316, 9.039, 19.528], [8.772, 7.346, 21.496], [6.642, 5.584, 16.013], [2.115, 9.096, 21.983], [2.108, 2.095, 21.983], [2.37, 2.088, 19.828], [7.126, 2.309, 16.344], [0.998, 7.346, 21.689], [9.799, 7.325, 14.758], [10.023, 3.843, 23.083], [-0.186, 10.855, 17.77], [7.364, 9.095, 21.984], [0.679, 9.093, 23.506], [2.393, 5.533, 19.873], [-0.235, 3.848, 17.683], [2.228, 7.334, 18.065], [2.163, 3.396, 14.246], [8.565, 10.971, 15.869], [1.183, 9.21, 13.589], [10.202, 7.349, 17.57], [5.346, 3.852, 17.841], [3.958, 1.973, 15.642], [4.885, 10.355, 14.422], [3.412, 8.851, 12.668], [0.135, 4.015, 15.122], [1.159, 8.697, 15.997], [3.078, 2.398, 12.324], [7.394, 7.481, 14.854], [1.102, 2.016, 16.021], [0.458, 0.292, 10.184], [5.551, 3.711, 15.166]]}, "notes_on_the_results": {"known_limit": "Where our DFT code holds a lanthanide's 4f shell in the core, it uses pslibrary's PAW files with an added f projector. That projector was set by agreement with VASP, so a repeat in VASP isn't wholly independent. "}, "run_times": ["melt and quench of 2 cells with the learned potential PET-MAD, 64 runs (161 atoms): 1,930 to 5,712 s each on 4 vCPUs (AMD EPYC, Intel Xeon).", "r²SCAN relaxation in our DFT code, 128 runs (161 atoms): 146 to 1,354 s each on 16 vCPUs (AMD EPYC, Intel Xeon).", "HSE06 single point in our DFT code, 4 runs (161 atoms): 535 to 1,103 s each on 16 vCPUs (AMD EPYC, Intel Xeon)."]}